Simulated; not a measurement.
{"formula": "WSe2", "space_group": "P6_3/mmc", "property": "a dopant's or impurity's charge states, levels and formation energy", "of": {"defect": "Sn on Se's site"}, "series": ["Guests on Se's site in WSe2 (P6_3/mmc)", "Sn on Se's site in different crystals"], "results": {"r²SCAN+rVV10": {"method": {"name": "r²SCAN+rVV10 supercell at one k-point, searched from several starting structures in PBEsol, corrected for its size, and set against HSE06's band edges, with the energies of the states that are stable or nearly so from a larger supercell of 114 atoms at four k-points", "program": "VASP 6.6.1 for the supercells and the alignment of the band edges, and our DFT code for the host's permittivities, gap in HSE06 and competing phases, with our own scripts for the search, the relaxations and the size correction", "known_error": "As it's run here, against 16 measured levels of s and p elements on a site (12 in Si or Ge), this method was 0.09 eV off on average, or 7% of the gap (34% at worst), where guessing mid-gap is 31% off. That passed our mark. It gave no value for 2 more. The tests of the method as it's run here weren't blind: the calculation, and our rules for which values count, were refined after results on those cases had been seen, though nothing was fitted to them. Formation energies were checked only for 8 interstitial 3d metals in Si, and were 0.43 eV (16%) from measured ones on average, and mostly too low.", "formation_energies": "They are VASP's, all raised by 0.02 eV, which is our DFT code's difference from it on single points at a charge of −1, each with its own elements. That is because VASP's PAW files here are lighter."}, "values": {"host_band_gap_in_HSE06_eV": 1.5, "stable_charges": [1, 0, -1, -2], "transition_levels": [{"charges": "+1/0", "above_valence_band_eV": 0.13, "below_conduction_band_eV": 1.37}, {"charges": "0/-1", "above_valence_band_eV": 0.64, "below_conduction_band_eV": 0.86}, {"charges": "-1/-2", "above_valence_band_eV": 1.02, "below_conduction_band_eV": 0.48}], "formation_energy_with_fermi_level_at_valence_band_top_eV": {"+1": 2.3, "0": 2.43, "-1": 3.06, "-2": 4.09}, "formation_energy_with_fermi_level_in_mid_gap_eV": 2.31, "growth_for_these_energies": {"favours_the_defect": "most", "chemical_potentials_from_elements_at_0_K_eV": {"Sn": -0.04, "Se": -0.92}, "in_equilibrium_with": ["elemental W", "solid SnSe from the Materials Project"]}, "unpaired_electrons": {"+1": 1, "0": null, "-1": 1, "-2": 0}}, "bader_charges": {"method": "Bader's partition of r²SCAN+rVV10's density in our DFT code, on VASP's structures and spins, in units of e. They are usually much smaller than formal charges.", "by_the_cell's_charge": {"+1": {"guest": 0.56, "atom_that_it_replaces": -0.59, "nearest_neighbours": [{"element": "W", "count": 3, "mean_charge": 0.96, "in_the_perfect_crystal": 1.18}, {"element": "Se", "count": 9, "mean_charge": -0.61, "in_the_perfect_crystal": -0.59}]}, "0": {"guest": 0.41, "atom_that_it_replaces": -0.59, "nearest_neighbours": [{"element": "W", "count": 3, "mean_charge": 0.95, "in_the_perfect_crystal": 1.18}, {"element": "Se", "count": 9, "mean_charge": -0.62, "in_the_perfect_crystal": -0.59}]}, "−1": {"guest": 0.26, "atom_that_it_replaces": -0.59, "nearest_neighbours": [{"element": "W", "count": 3, "mean_charge": 0.93, "in_the_perfect_crystal": 1.18}, {"element": "Se", "count": 9, "mean_charge": -0.63, "in_the_perfect_crystal": -0.59}]}, "−2": {"guest": 0.14, "atom_that_it_replaces": -0.59, "nearest_neighbours": [{"element": "W", "count": 3, "mean_charge": 0.91, "in_the_perfect_crystal": 1.18}, {"element": "Se", "count": 6, "mean_charge": -0.66, "in_the_perfect_crystal": -0.59}]}}}, "second_code": {"method": "Our DFT code repeated the stable states in r²SCAN+rVV10 as single points on VASP's structures and spins, with its own PAW files and its own energies of the elements. It then searched each for a lower electronic state, with the spin free and the atoms held. The structures, the band edges, any change in a larger supercell and any hydrogen-like estimate are taken from the first calculation, so those aren't checked.", "levels_above_valence_band": {"(+1/0)": {"VASP_eV": 0.13, "dft_eV": 0.13, "difference_as_percent_of_the_gap": -0.2}, "(0/−1)": {"VASP_eV": 0.64, "dft_eV": 0.65, "difference_as_percent_of_the_gap": 0.9}, "(−1/−2)": {"VASP_eV": 1.02, "dft_eV": 1.04, "difference_as_percent_of_the_gap": 0.8}}, "formation_energy_from_the_elements_in_mid_gap": {"VASP_eV": 3.17, "dft_eV": 3.19, "difference_as_percent": 0.6}, "search_by_charge": {"+1": "It found no state more than 0.05 eV lower.", "0": "It found no state more than 0.05 eV lower.", "−1": "It found no state more than 0.05 eV lower.", "−2": "It found no state more than 0.05 eV lower."}}, "g0w0": {"method": "Our DFT code ran G₀W₀ from r²SCAN, without spin–orbit coupling, on the host's own cell, with a k-mesh of 5×5×2, and on the defect's closed shells, with the supercell's 54 sites and one k-point. A closed shell's quasiparticle gives the level with the atoms held, and our own code corrects that for the cell's size, taking its charge as a point. It also adds the change that treating the layers as dielectric slabs makes to r²SCAN+rVV10's level in that cell. VASP's energy of the relaxation that follows is added where an electron leaves, and subtracted where one arrives. A level that takes several electrons at once is the mean of its steps. These levels weren't converged in the cell's size or checked against measurements, and a d or f level can depend strongly on the functional from which G₀W₀ starts.", "host's_gap_eV": 1.48, "levels": {"(−1/−2)": {"r²SCAN+rVV10's_level_as_percent_of_HSE06's_gap": 68, "G₀W₀'s_level_above_its_valence_band_eV": 1.06, "as_percent_of_its_gap": 72, "steps": [{"from_charge": -2, "to_charge": -1, "G₀W₀'s_level_with_the_atoms_held_eV": 0.97, "r²SCAN+rVV10's_relaxation_energy_eV": 0.1, "change_in_a_larger_supercell_eV": -0.01}]}}}}, "HSE06": {"method": {"name": "HSE06 supercell at one k-point, with the atoms relaxed from where r²SCAN+rVV10 left them after a search in PBEsol, and corrected for its size, with r²SCAN+rVV10's changes of energy in a larger supercell of 114 atoms at four k-points", "program": "Our DFT code, after the semilocal runs in VASP 6.6.1, with our own scripts for the search, the relaxations and the size correction", "known_error": "As it's run here, against 18 measured levels of s and p elements on a site (13 in Si or Ge), this method was 0.08 eV off on average, or 9% of the gap (36% at worst), and mostly too high, where guessing mid-gap is 32% off. That passed our mark. The tests of the method as it's run here weren't blind: the calculation, and our rules for which values count, were refined after results on those cases had been seen, though nothing was fitted to them."}, "values": {"host_band_gap_eV": 1.51, "stable_charges": [1, 0, -1, -2], "transition_levels": [{"charges": "+1/0", "above_valence_band_eV": 0.06, "below_conduction_band_eV": 1.45}, {"charges": "0/-1", "above_valence_band_eV": 0.6, "below_conduction_band_eV": 0.91}, {"charges": "-1/-2", "above_valence_band_eV": 0.98, "below_conduction_band_eV": 0.53}], "capture_of_a_carrier": {"check_of_the_relaxation_energy": {"method": "r²SCAN+rVV10 in VASP, on its own structures, corrected for each cell's size", "in_the_first_supercell_at_one_k_point_eV": 0.14, "in_114_atoms_with_four_k_points_eV": 0.12}, "charge_before": 0, "captures": "electron", "zero_phonon_line_eV": 0.91, "relaxation_energy_eV": 0.13, "mean_phonon_energy_meV": 18, "huang_rhys_factor": 7.3, "classical_barrier_to_nonradiative_capture_eV": 1.14, "emission_peak_if_radiative_eV": 0.78, "emission_width_at_300_K_eV": 0.2}}}, "DD-RSH-CAM": {"method": {"name": "DD-RSH-CAM supercell at one k-point, with the atoms relaxed from where r²SCAN+rVV10 left them after a search in PBEsol, and corrected for its size, with r²SCAN+rVV10's changes of energy in a larger supercell of 114 atoms at four k-points", "program": "Our DFT code, after the semilocal runs in VASP 6.6.1, with our own scripts for the search, the relaxations and the size correction", "known_error": "As it's run here, against 16 measured levels of s and p elements on a site (13 in Si or Ge), this method was 0.10 eV off on average, or 10% of the gap (42% at worst), and mostly too high, where guessing mid-gap is 31% off. That passed our mark. It gave no value for 2 more. The tests of the method as it's run here weren't blind: the calculation, and our rules for which values count, were refined after results on those cases had been seen, though nothing was fitted to them."}, "values": {"host_band_gap_eV": 1.51, "stable_charges": [1, 0, -1, -2], "transition_levels": [{"charges": "+1/0", "above_valence_band_eV": 0.11, "below_conduction_band_eV": 1.39}, {"charges": "0/-1", "above_valence_band_eV": 0.64, "below_conduction_band_eV": 0.87}, {"charges": "-1/-2", "above_valence_band_eV": 1.01, "below_conduction_band_eV": 0.5}], "capture_of_a_carrier": {"check_of_the_relaxation_energy": {"method": "r²SCAN+rVV10 in VASP, on its own structures, corrected for each cell's size", "in_the_first_supercell_at_one_k_point_eV": 0.14, "in_114_atoms_with_four_k_points_eV": 0.12}, "charge_before": 0, "captures": "electron", "zero_phonon_line_eV": 0.87, "relaxation_energy_eV": 0.13, "mean_phonon_energy_meV": 19, "huang_rhys_factor": 7.0, "classical_barrier_to_nonradiative_capture_eV": 1.04, "emission_peak_if_radiative_eV": 0.74, "emission_width_at_300_K_eV": 0.2}}}}, "formation_energy_from_the_elements_in_mid_gap": {"about": "The guest comes from its element at 0 K, and any atom that it replaces returns to its own, so no compound limits their chemical potentials. The Fermi level is in the middle of HSE06's gap, and each method has its own lowest charge there. The elements have r²SCAN's structures and magnetic orders in each method, but for weak moments and moves worth under 0.05 eV, and any change that r²SCAN found in a larger supercell is added in each. Unless it's noted otherwise, the r²SCAN and rev-vdW-DF2 values are VASP's, shifted by our DFT code's difference from it on single points in r²SCAN. The HSE06 value comes from the same code and supercells as its levels, with no dispersion forces. The rev-vdW-DF2 value comes from single points in VASP on r²SCAN's structures and spins, at each charge within 0.5 eV of the lowest in r²SCAN. HSE06's and rev-vdW-DF2's formation energies haven't been checked against measurements.", "r²SCAN+rVV10": {"program": "VASP, shifted towards our DFT code", "charge": -1, "energy_eV": 3.19}, "HSE06": {"program": "our DFT code", "charge": -1, "energy_eV": 3.25, "by_charge_with_fermi_level_at_valence_band_top_eV": {"+1": 3.34, "0": 3.4, "−1": 4.0, "−2": 4.99}}, "rev-vdW-DF2": {"program": "VASP, shifted towards our DFT code", "charge": -1, "energy_eV": 2.94}, "agreement": {"on_the_sign": "they agree", "spread_eV": 0.31, "spread_as_percent_of_the_mean_size": 10}}, "explaining_quantities": {"about": "These are for the first supercell, and the charges that came out stable, except those whose energy is only an estimate. Each functional relaxes from the last one's structure, and stops once it's predicted to gain under 8 meV more (16 in r²SCAN, after its first step), so distances may be a few hundredths of an Å off its own minimum, or still the last one's. One k-point can split bonds that should be equal, by as much as 6% for a soft centre in a narrow gap, and so a splitting of that size doesn't show a real distortion. A guest's move off its site may be false too. Orbitals are Kohn–Sham ones at the supercell's one k-point, which misses the band edges, and count from that functional's own valence-band top with no correction for the cell's charge, so they aren't transition levels. The nearest atoms needn't all be bonded.", "host_band_edges_on_r²SCAN+rVV10's_structure_with_the_mean_potentials_aligned": {"r²SCAN+rVV10": {"valence_band_top_eV": 0.0, "conduction_band_bottom_eV": 1.12}, "HSE06": {"valence_band_top_eV": -0.2, "conduction_band_bottom_eV": 1.3}}, "host_static_permittivity_in_r²SCAN_principal_values": [6.3, 14.6, 14.6], "r²SCAN+rVV10": {"moments_and_shares": "within VASP's atomic spheres", "nearest_atoms_of_the_replaced_atom_Å": {"W": [2.52, 2.53, 2.53]}, "by_charge": {"+1": {"no_atom_moved_in_this_functional": true, "nearest_atoms_Å": {"W": [2.94, 3.01, 3.03], "Se": [3.26, 3.26, 3.27, 3.29, 3.29, 3.3, 3.33, 3.34, 3.37]}, "guest_off_its_site_Å": 0.63, "largest_move_of_a_host_atom_Å": 0.17, "the_cell's_moment_μB": 1, "moment_on_the_guest_μB": 0.1, "highest_filled_orbital": {"eV": -0.21, "percent_on_the_guest": 5}, "lowest_empty_orbital": {"eV": 0.13, "percent_on_the_guest": 12}}, "0": {"is_settled": false, "no_atom_moved_in_this_functional": true, "nearest_atoms_Å": {"W": [2.9, 2.93, 2.94], "Se": [3.31, 3.31, 3.31, 3.31, 3.32, 3.32, 3.35, 3.36, 3.36]}, "guest_off_its_site_Å": 0.51, "largest_move_of_a_host_atom_Å": 0.09, "the_cell's_moment_μB": 2, "moment_on_the_guest_μB": 0.23, "highest_filled_orbital": {"eV": -0.07, "percent_on_the_guest": 11}, "lowest_empty_orbital": {"eV": 0.41, "percent_on_the_guest": 14}}, "-1": {"no_atom_moved_in_this_functional": true, "nearest_atoms_Å": {"W": [2.83, 2.86, 2.87], "Se": [3.29, 3.29, 3.3, 3.3, 3.33, 3.33, 3.39, 3.41, 3.42]}, "guest_off_its_site_Å": 0.43, "largest_move_of_a_host_atom_Å": 0.07, "the_cell's_moment_μB": 1, "moment_on_the_guest_μB": 0.13, "highest_filled_orbital": {"eV": 0.32, "percent_on_the_guest": 14}, "lowest_empty_orbital": {"eV": 0.72, "percent_on_the_guest": 15}}, "-2": {"no_atom_moved_in_this_functional": true, "nearest_atoms_Å": {"W": [2.78, 2.8, 2.81], "Se": [3.3, 3.3, 3.31, 3.32, 3.32, 3.32, 3.44, 3.44, 3.44]}, "guest_off_its_site_Å": 0.37, "largest_move_of_a_host_atom_Å": 0.03, "the_cell's_moment_μB": 0, "highest_filled_orbital": {"eV": 0.64, "percent_on_the_guest": 15}, "lowest_empty_orbital": {"eV": 1.51, "percent_on_the_guest": 0}}}}, "HSE06": {"moments_and_shares": "Hirshfeld's and Voronoi's, in our DFT code", "nearest_atoms_of_the_replaced_atom_Å": {"W": [2.52, 2.52, 2.52]}, "by_charge": {"+1": {"nearest_atoms_Å": {"W": [2.96, 3.02, 3.04], "Se": [3.27, 3.27, 3.28, 3.29, 3.3, 3.31, 3.33, 3.35, 3.37]}, "guest_off_its_site_Å": 0.64, "largest_move_of_a_host_atom_Å": 0.17, "the_cell's_moment_μB": 1, "moment_on_the_guest_μB": 0.15, "highest_filled_orbital": {"eV": -0.25, "percent_on_the_guest": 5}, "lowest_empty_orbital": {"eV": 0.44, "percent_on_the_guest": 16}}, "0": {"no_atom_moved_in_this_functional": true, "nearest_atoms_Å": {"W": [2.89, 2.92, 2.93], "Se": [3.31, 3.31, 3.31, 3.31, 3.32, 3.32, 3.36, 3.37, 3.38]}, "guest_off_its_site_Å": 0.51, "largest_move_of_a_host_atom_Å": 0.09, "the_cell's_moment_μB": 2, "moment_on_the_guest_μB": 0.32, "highest_filled_orbital": {"eV": -0.1, "percent_on_the_guest": 16}, "lowest_empty_orbital": {"eV": 0.77, "percent_on_the_guest": 18}}, "-1": {"no_atom_moved_in_this_functional": true, "nearest_atoms_Å": {"W": [2.82, 2.85, 2.86], "Se": [3.29, 3.29, 3.3, 3.3, 3.33, 3.33, 3.4, 3.43, 3.43]}, "guest_off_its_site_Å": 0.43, "largest_move_of_a_host_atom_Å": 0.07, "the_cell's_moment_μB": 1, "moment_on_the_guest_μB": 0.17, "highest_filled_orbital": {"eV": 0.3, "percent_on_the_guest": 17}, "lowest_empty_orbital": {"eV": 1.1, "percent_on_the_guest": 18}}, "-2": {"no_atom_moved_in_this_functional": true, "nearest_atoms_Å": {"W": [2.78, 2.79, 2.8], "Se": [3.3, 3.3, 3.31, 3.32, 3.32, 3.32, 3.45, 3.45, 3.46]}, "guest_off_its_site_Å": 0.37, "largest_move_of_a_host_atom_Å": 0.03, "the_cell's_moment_μB": 0, "highest_filled_orbital": {"eV": 0.62, "percent_on_the_guest": 18}, "lowest_empty_orbital": {"eV": 1.92, "percent_on_the_guest": 1}}}}, "DD-RSH-CAM": {"moments_and_shares": "Hirshfeld's and Voronoi's, in our DFT code", "nearest_atoms_of_the_replaced_atom_Å": {"W": [2.52, 2.52, 2.52]}, "by_charge": {"+1": {"nearest_atoms_Å": {"W": [2.97, 3.02, 3.05], "Se": [3.27, 3.27, 3.27, 3.29, 3.3, 3.31, 3.33, 3.35, 3.37]}, "guest_off_its_site_Å": 0.65, "largest_move_of_a_host_atom_Å": 0.16, "the_cell's_moment_μB": 1, "moment_on_the_guest_μB": 0.14, "highest_filled_orbital": {"eV": -0.22, "percent_on_the_guest": 6}, "lowest_empty_orbital": {"eV": 0.49, "percent_on_the_guest": 16}}, "0": {"nearest_atoms_Å": {"W": [2.91, 2.94, 2.95], "Se": [3.31, 3.31, 3.31, 3.32, 3.32, 3.32, 3.36, 3.37, 3.37]}, "guest_off_its_site_Å": 0.52, "largest_move_of_a_host_atom_Å": 0.1, "the_cell's_moment_μB": 2, "moment_on_the_guest_μB": 0.3, "highest_filled_orbital": {"eV": -0.07, "percent_on_the_guest": 18}, "lowest_empty_orbital": {"eV": 0.8, "percent_on_the_guest": 18}}, "-1": {"nearest_atoms_Å": {"W": [2.84, 2.87, 2.88], "Se": [3.29, 3.29, 3.3, 3.3, 3.34, 3.34, 3.4, 3.43, 3.43]}, "guest_off_its_site_Å": 0.44, "largest_move_of_a_host_atom_Å": 0.08, "the_cell's_moment_μB": 1, "moment_on_the_guest_μB": 0.16, "highest_filled_orbital": {"eV": 0.34, "percent_on_the_guest": 17}, "lowest_empty_orbital": {"eV": 1.12, "percent_on_the_guest": 18}}, "-2": {"nearest_atoms_Å": {"W": [2.79, 2.81, 2.81], "Se": [3.31, 3.31, 3.31, 3.32, 3.32, 3.32, 3.46, 3.46, 3.46]}, "guest_off_its_site_Å": 0.37, "largest_move_of_a_host_atom_Å": 0.03, "the_cell's_moment_μB": 0, "highest_filled_orbital": {"eV": 0.64, "percent_on_the_guest": 18}, "lowest_empty_orbital": {"eV": 1.92, "percent_on_the_guest": 1}}}}}, "structure": {"host": {"relaxed_in": "r²SCAN+rVV10", "relaxed_by": "our DFT code", "cell": {"a": 3.3, "c": 13.151}, "sites": [["W", "2c", "1/3", "2/3", 0.25], ["Se", "4f", "1/3", "2/3", 0.6234]], "starting_structure": "a measured one from the Crystallography Open Database"}, "defect_in_r²SCAN+rVV10": {"supercell_vectors_Å": [[9.9, 0.0, 0.0], [4.95, 8.574, 0.0], [0.0, 0.0, 13.151]], "the_16_nearest_atoms_from_the_guest_by_charge_Å": {"+1": [["W", -1.49, -0.94, 2.35], ["W", 1.56, -1.01, 2.37], ["W", -0.03, 1.88, 2.37], ["Se", -1.66, -0.97, -2.64], ["Se", 0.0, 1.9, -2.65], ["Se", 1.65, -0.97, -2.64], ["Se", -3.22, -0.01, 0.68], ["Se", 3.22, -0.04, 0.67], ["Se", 1.61, 2.81, 0.66], ["Se", -1.64, 2.82, 0.65], ["Se", -1.6, -2.86, 0.66], ["Se", 1.62, -2.88, 0.65], ["Se", 0.02, 0.0, 4.07], ["W", -0.01, -0.02, -4.29], ["W", 3.27, 1.87, 2.32], ["W", -3.26, 1.9, 2.32]], "0, not settled": [["W", -1.59, -0.92, 2.24], ["W", 1.63, -0.94, 2.25], ["W", 0.0, 1.89, 2.25], ["Se", -1.63, -2.83, 0.55], ["Se", -3.26, 0.01, 0.55], ["Se", 3.27, 0.0, 0.56], ["Se", 1.63, 2.83, 0.56], ["Se", 1.64, -2.83, 0.56], ["Se", -1.64, 2.84, 0.56], ["Se", -1.65, -0.95, -2.75], ["Se", 1.67, -0.95, -2.76], ["Se", 0.01, 1.92, -2.76], ["Se", 0.01, 0.01, 3.92], ["W", 0.01, -3.78, 2.22], ["W", -3.27, 1.9, 2.22], ["W", 3.29, 1.9, 2.21]], "-1": [["W", -1.63, -0.92, 2.12], ["W", 1.69, -0.88, 2.14], ["W", 0.07, 1.91, 2.14], ["Se", 1.66, -2.8, 0.47], ["Se", -1.64, -2.82, 0.44], ["Se", -1.61, 2.84, 0.47], ["Se", -3.27, 0.01, 0.43], ["Se", 1.67, 2.85, 0.45], ["Se", 3.31, 0.03, 0.44], ["Se", -1.63, -0.93, -2.82], ["Se", 1.68, -0.93, -2.82], ["Se", 0.03, 1.92, -2.82], ["Se", 0.01, 0.01, 3.77], ["W", 0.01, -3.77, 2.11], ["W", -3.27, 1.9, 2.11], ["W", 3.32, 1.92, 2.11]], "-2": [["W", -1.65, -0.95, 2.03], ["W", 1.66, -0.96, 2.04], ["W", 0.0, 1.92, 2.04], ["Se", 3.28, -0.01, 0.37], ["Se", 1.64, 2.85, 0.37], ["Se", -3.29, 0.0, 0.37], ["Se", -1.65, -2.85, 0.37], ["Se", -1.65, 2.85, 0.39], ["Se", 1.64, -2.86, 0.38], ["Se", -1.65, -0.95, -2.86], ["Se", 1.65, -0.95, -2.87], ["Se", 0.0, 1.9, -2.87], ["Se", 0.0, 0.0, 3.66], ["W", 3.31, 1.91, 2.03], ["W", -3.31, 1.91, 2.03], ["W", 0.0, -3.82, 2.03]]}}}, "notes": {"on all the methods": ["Charges from +2 to −2 were calculated, in a supercell of 54 atoms whose images lie 9.9 Å apart. There, at one mean-value k-point, away from Γ, VASP relaxed 35 defect structures with PBEsol, and then, with r²SCAN+rVV10, the best at each charge that the defect held. A relaxation stops, often at its first step in the second functional, once it is predicted to gain under 4 meV more in the first or 8 meV in the second (16 after its first step), and that gain is counted. One that runs out of steps may have up to 50 meV left. The size correction (after Kumagai and Oba) uses a static permittivity of 6.4 to 14.6 by axis. That correction takes the crystal as uniform, and served for the search's comparisons of sites, structures and spins in PBEsol and r²SCAN+rVV10, and for relaxation energies. For the formation energies and levels it was then replaced, in each functional and supercell, by a like correction for a Gaussian charge in a stack of dielectric slabs, one for each layer, with 0.7 Å of vacuum between them and the same overall permittivities. That includes a dipole across the nearest gap between layers, whose size was matched to the far atoms' potentials. None of the tests against measurements used the slabs. Of the structures in PBEsol, 16 began from random distortions, at charges of +1, 0, −1 and −2. Where PBEsol left other forms near the best there, the lowest few were relaxed in r²SCAN+rVV10 too. That stage found no clearly lower state that is counted.", "Only the nearest neighbours are listed, so longer bonds may be left out.", "Every value leaves out spin–orbit coupling, which in r²SCAN+rVV10 narrows the host's gap by 0.08 eV (7%).", "The host was relaxed with its symmetry kept. On a coarser k-mesh that both codes took, VASP's gap with the supercell's PAW files differs from our DFT code's in HSE06 by +0.019 eV (+1.3%), and in DD-RSH-CAM by +0.040 eV (+2.7%).", "DD-RSH-CAM's share of exact exchange comes from the electronic permittivity in r²SCAN, and wasn't made self-consistent. Fitted to the screening in the random-phase approximation on r²SCAN's bands, its inverse range is 1.36 Å⁻¹.", "The search can still miss a lower structure. In 91 settled defects of a random sample, twelve further random starting structures at each charge that they held lowered the least energy at some Fermi level by over 0.1 eV in 11, in r²SCAN's first supercell. The median of those falls was 0.4 eV (17% of the gap), and the largest 1.9 eV. Counting unstable charges too, 27 of 424 states fell by over 0.1 eV. This record's values include no such further random structures.", "To scale any error here, 0.1 eV is 6.7% of this crystal's gap in HSE06. The tests and other runs of ours that the methods' notes cite mostly used earlier builds of the programs."], "on r²SCAN+rVV10": ["Aligned by the mean electrostatic potential, HSE06's valence-band top lies 0.20 eV below r²SCAN+rVV10's, and its conduction-band bottom 0.18 eV above r²SCAN+rVV10's, whose gap is 1.12 eV with the supercell's settings. Unless it is said below, a deep level stays put while those edges move, so its depth changes by that edge's shift.", "With r²SCAN+rVV10, VASP also relaxed the states that are stable or nearly so in a larger supercell, of 114 atoms whose images lie 14.4 Å apart, and corrected them likewise. That changed their energies by +0.01 eV at +1, +0.01 eV at 0, +0.03 eV at −1 and +0.03 eV at −2. In that cell they and the perfect crystal were last relaxed with four k-points in place of one, which by itself changed their energies by up to 0.01 eV. The results include those changes, while the structures and the relaxation that follows a capture are the first cell's. Any other charge takes the change of the nearest one that was repeated. Counting from the valence-band top, the first cell alone gave (+1/0) at 0.12 eV; (0/−1) at 0.62 eV; (−1/−2) at 1.03 eV.", "At a charge of −2, it has 3 W at 2.80 Å and 6 Se at 3.31 Å, where Se had 3 W at 2.53 Å and 6 Se at 3.30 Å, and lies 0.4 Å off the site. At a charge of −1, with one unpaired electron and 69% of the atoms' spin on two W and one Sn, it has 3 W at 2.83 to 2.87 Å and 9 Se at 3.29 to 3.42 Å, where Se had 3 W at 2.53 Å and 6 Se at 3.30 Å, and lies 0.4 Å off the site. At a charge of 0, with two unpaired electrons and 78% of the atoms' spin on three W and one Sn, it has 3 W at 2.90 to 2.94 Å and 9 Se at 3.31 to 3.36 Å, where Se had 3 W at 2.53 Å and 6 Se at 3.30 Å, and lies 0.5 Å off the site. At a charge of +1, with one unpaired electron and 55% of the atoms' spin on two W, it has 3 W at 2.94 to 3.03 Å and 9 Se at 3.26 to 3.37 Å, where Se had 3 W at 2.53 Å and 6 Se at 3.30 Å, and lies 0.6 Å off the site.", "At a charge of 0 the defect can capture an electron from the conduction-band bottom, which frees 0.87 eV. The atoms then move, by 2.4 amu^½ Å in mass-weighted distance, and give 0.14 eV to phonons, so the emission peaks at 0.73 eV. By the forces that set off that motion, the phonons' mean energy is 18 meV, and so the Huang–Rhys factor is 7.8. That makes the band 0.12 eV wide at half its height in the cold, and 0.20 eV at 300 K. The two states' parabolas cross 0.94 eV up, which is the classical barrier to capture without light. Any error in HSE06's gap passes into these energies. Stiff modes rule the phonons' mean energy, so the Huang–Rhys factor is a lower bound. In our tests of an earlier version of this method in GaN, emission peaks were 0.15 to 0.9 eV too low, or 4 to 26% of its gap.", "Each layer's mean position in its plane was held, since in a supercell one defect can make whole layers slide, as it couldn't in a large crystal. The spin isn't settled, since in the first supercell, with no unpaired electrons the charge of 0 lies only about 0.09 eV higher than with two.", "These further numbers aren't settled. At a charge of −1 the search for a trapped hole found one that is bound by 0.87 eV, but only 25% of it lies on its leading atom. The distortion that traps the hole costs 0.11 eV, so that its light would peak at 0.52 eV.", "These numbers aren't settled, and are only for information. With the Fermi level at the valence-band top, the formation energy came out at 2.96 eV at a charge of +2.", "The level (+1/0) lies inside r²SCAN's own valence band, and would leave the gap if it moved with that edge to HSE06's.", "The chemical potentials rest on energies at 0 K in r²SCAN+rVV10, by our DFT code, of the elements, the host and any competing phases, each relaxed within its symmetry and searched for lower magnetic states in small cells. Those phases were picked from lists of known and predicted crystals by earlier calculations and learned potentials' estimates, so one may have been missed. Unmeasured cells that seem to be only the host with a little of the guest weren't counted."], "on HSE06": ["Our DFT code then relaxed the perfect cell and six of the defect's structures in HSE06, on the same lattice but without dispersion forces. The perfect cell's atoms moved by up to 0.01 Å, which gained 0.03 eV, and the defect's structures were given the same moves beforehand. The valence-band top and the gap of 1.51 eV are HSE06's by our DFT code for the crystal's own cell, whose atoms were relaxed likewise, but on a k-mesh and with its symmetry kept. That widened the gap by 0.01 eV.", "At each structure's end our DFT code searched for a lower electronic state, with the net spin free. The atoms were held in that search, so it can miss a state that is lower only once they have moved. For the states that count it found none more than 0.03 eV lower.", "With r²SCAN+rVV10, VASP also relaxed the states that are stable or nearly so in a larger supercell, of 114 atoms whose images lie 14.4 Å apart, and corrected them likewise. That changed their energies by +0.01 eV at +1, +0.01 eV at 0, +0.03 eV at −1 and +0.03 eV at −2. In that cell they and the perfect crystal were last relaxed with four k-points in place of one, which by itself changed their energies by up to 0.01 eV. HSE06 wasn't run in that cell, and its energies at those charges are given the same changes. Any other charge takes the change of the nearest one that was repeated.", "As the Fermi level rises through the gap, the defect's charge goes from +1 to 0, then −1, then −2. (+1/0) lies 0.06 eV above the valence-band top and 1.45 eV below the conduction-band bottom. (0/−1) lies 0.60 eV above the valence-band top and 0.91 eV below the conduction-band bottom. (−1/−2) lies 0.98 eV above the valence-band top and 0.53 eV below the conduction-band bottom.", "Counting from the valence-band top, the study from r²SCAN+rVV10's energies, in HSE06's gap of 1.50 eV on r²SCAN's structure, has (+1/0) at 0.13 eV; (0/−1) at 0.64 eV; (−1/−2) at 1.02 eV.", "At a charge of −2, it has 3 W at 2.79 Å and 6 Se at 3.31 Å, where Se had 3 W at 2.52 Å and 6 Se at 3.30 Å, and lies 0.4 Å off the site. At a charge of −1, with one unpaired electron and 67% of the atoms' spin on two W and one Sn, it has 3 W at 2.82 to 2.86 Å and 9 Se at 3.29 to 3.43 Å, where Se had 3 W at 2.52 Å and 6 Se at 3.30 Å, and lies 0.4 Å off the site. At a charge of 0, with two unpaired electrons and 73% of the atoms' spin on three W and one Sn, it has 3 W at 2.89 to 2.93 Å and 9 Se at 3.31 to 3.38 Å, where Se had 3 W at 2.52 Å and 6 Se at 3.30 Å, and lies 0.5 Å off the site. At a charge of +1, with one unpaired electron and 52% of the atoms' spin on two W, it has 3 W at 2.96 to 3.04 Å and 9 Se at 3.27 to 3.37 Å, where Se had 3 W at 2.52 Å and 6 Se at 3.30 Å, and lies 0.6 Å off the site.", "The defect's own relaxation in HSE06 gained 0.06 eV at +2, 0.01 eV at +1, 0.00 eV at 0, 0.00 eV at −1 and 0.00 eV at −2.", "At a charge of 0 the defect can capture an electron from the conduction-band bottom, which frees 0.91 eV. The atoms then move, by 2.4 amu^½ Å in mass-weighted distance, and give 0.13 eV to phonons, so the emission peaks at 0.78 eV. By the forces that set off that motion, the phonons' mean energy is 18 meV, and so the Huang–Rhys factor is 7.3. That makes the band 0.12 eV wide at half its height in the cold, and 0.20 eV at 300 K. The two states' parabolas cross 1.1 eV up, which is the classical barrier to capture without light. Any error in HSE06's gap passes into these energies. Stiff modes rule the phonons' mean energy, so the Huang–Rhys factor is a lower bound. This hybrid's light, as it's calculated here, wasn't checked against measurement.", "Each layer's mean position in its plane was held, since in a supercell one defect can make whole layers slide, as it couldn't in a large crystal.", "The level (+1/0) lies so near the valence-band top that the charge +1 may not be stable."], "on DD-RSH-CAM": ["Our DFT code then relaxed the perfect cell and six of the defect's structures in DD-RSH-CAM, on the same lattice but without dispersion forces. The perfect cell's atoms moved by up to 0.01 Å, which gained 0.02 eV, and the defect's structures were given the same moves beforehand. The valence-band top and the gap of 1.51 eV are DD-RSH-CAM's by our DFT code for the crystal's own cell, whose atoms were relaxed likewise, but on a k-mesh and with its symmetry kept. That widened the gap by 0.01 eV. DD-RSH-CAM's share of exact exchange falls from 100% at short range to 8% at long range, which is the inverse of the crystal's electronic permittivity, and is half way between at 0.4 Å. Where a band edge is made of d levels whose shell isn't full, DD-RSH-CAM's gap can be far too wide: by 1 to 3 eV in the monoxides from MnO to NiO (Liu et al., 2020, J. Phys.: Condens. Matter 32, 015502). In our tests it is 0.7 eV too wide in TiO₂, whose shell is empty, and in LiCoO₂, whose cobalt has no moment, it is 6.5 eV where HSE06 gives 4.2.", "At each structure's end our DFT code searched for a lower electronic state, with the net spin free. The atoms were held in that search, so it can miss a state that is lower only once they have moved. For the states that count it found none more than 0.03 eV lower.", "With r²SCAN+rVV10, VASP also relaxed the states that are stable or nearly so in a larger supercell, of 114 atoms whose images lie 14.4 Å apart, and corrected them likewise. That changed their energies by +0.01 eV at +1, +0.01 eV at 0, +0.03 eV at −1 and +0.03 eV at −2. In that cell they and the perfect crystal were last relaxed with four k-points in place of one, which by itself changed their energies by up to 0.01 eV. DD-RSH-CAM wasn't run in that cell, and its energies at those charges are given the same changes. Any other charge takes the change of the nearest one that was repeated.", "As the Fermi level rises through the gap, the defect's charge goes from +1 to 0, then −1, then −2. (+1/0) lies 0.11 eV above the valence-band top and 1.39 eV below the conduction-band bottom. (0/−1) lies 0.64 eV above the valence-band top and 0.87 eV below the conduction-band bottom. (−1/−2) lies 1.01 eV above the valence-band top and 0.50 eV below the conduction-band bottom.", "Counting from the valence-band top, the study from r²SCAN+rVV10's energies, in HSE06's gap of 1.5 eV, has (+1/0) at 0.13 eV; (0/−1) at 0.64 eV; (−1/−2) at 1.02 eV. That puts (+1/0) 1.37 eV, (0/−1) 0.87 eV and (−1/−2) 0.48 eV below HSE06's conduction-band bottom.", "At a charge of −2, it has 3 W at 2.80 Å and 6 Se at 3.31 Å, where Se had 3 W at 2.52 Å and 6 Se at 3.30 Å, and lies 0.4 Å off the site. At a charge of −1, with one unpaired electron and 68% of the atoms' spin on two W and one Sn, it has 3 W at 2.84 to 2.88 Å and 9 Se at 3.29 to 3.43 Å, where Se had 3 W at 2.52 Å and 6 Se at 3.30 Å, and lies 0.4 Å off the site. At a charge of 0, with two unpaired electrons and 74% of the atoms' spin on three W and one Sn, it has 3 W at 2.91 to 2.95 Å and 9 Se at 3.31 to 3.37 Å, where Se had 3 W at 2.52 Å and 6 Se at 3.30 Å, and lies 0.5 Å off the site. At a charge of +1, with one unpaired electron and 53% of the atoms' spin on two W, it has 3 W at 2.97 to 3.05 Å and 9 Se at 3.27 to 3.37 Å, where Se had 3 W at 2.52 Å and 6 Se at 3.30 Å, and lies 0.6 Å off the site.", "The defect's own relaxation in DD-RSH-CAM gained 0.05 eV at +2, 0.01 eV at +1, 0.01 eV at 0, 0.01 eV at −1 and 0.01 eV at −2.", "At a charge of 0 the defect can capture an electron from the conduction-band bottom, which frees 0.87 eV. The atoms then move, by 2.3 amu^½ Å in mass-weighted distance, and give 0.13 eV to phonons, so the emission peaks at 0.74 eV. By the forces that set off that motion, the phonons' mean energy is 19 meV, and so the Huang–Rhys factor is 7.0. That makes the band 0.12 eV wide at half its height in the cold, and 0.20 eV at 300 K. The two states' parabolas cross 1.0 eV up, which is the classical barrier to capture without light. Any error in DD-RSH-CAM's gap passes into these energies. Stiff modes rule the phonons' mean energy, so the Huang–Rhys factor is a lower bound. This hybrid's light, as it's calculated here, wasn't checked against measurement.", "Each layer's mean position in its plane was held, since in a supercell one defect can make whole layers slide, as it couldn't in a large crystal.", "The level (+1/0) lies so near the valence-band top that the charge +1 may not be stable."]}, "run_times": ["HSE06 single point, with a search for lower states, in our DFT code (54 atoms): 301 s on 8 vCPUs (AMD EPYC).", "HSE06 relaxation, with a search for lower states, in our DFT code, 8 runs (54 atoms): 198 to 2,366 s each on 8 vCPUs (AMD EPYC, Intel Xeon).", "HSE06 band edges of the host in our DFT code (6 atoms): 7 s on 16 vCPUs (AMD EPYC).", "HSE06 relaxation of the host's own cell in our DFT code (6 atoms): 26 s on 8 vCPUs (Intel Xeon).", "HSE06 band edges of the host in our DFT code (6 atoms): 41 s on 8 vCPUs (Intel Xeon).", "DD-RSH-CAM single point, with a search for lower states, in our DFT code (54 atoms): 548 s on 8 vCPUs (AMD EPYC).", "DD-RSH-CAM relaxation, with a search for lower states, in our DFT code, 8 runs (54 atoms): 205 to 1,853 s each on 8 vCPUs (AMD EPYC, Intel Xeon).", "DD-RSH-CAM band edges of the host in our DFT code (6 atoms): 7 s on 16 vCPUs (AMD EPYC).", "DD-RSH-CAM relaxation of the host's own cell in our DFT code (6 atoms): 17 s on 8 vCPUs (Intel Xeon).", "DD-RSH-CAM band edges of the host in our DFT code (6 atoms): 17 s on 8 vCPUs (AMD EPYC).", "HSE06 single point, with a search for lower states, in our DFT code (54 atoms): 20 s on one H200.", "DD-RSH-CAM single point, with a search for lower states, in our DFT code (54 atoms): 28 s on one H200.", "HSE06 single point of a reference in our DFT code, 2 runs (2 to 3 atoms): 19 to 25 s each on 8 vCPUs (Intel Xeon).", "r²SCAN+rVV10 single point, with a search for lower states, in our DFT code, 5 runs (54 atoms): 87 to 230 s each on 8 vCPUs (AMD EPYC).", "r²SCAN+rVV10 single point of a reference in our DFT code, 2 runs (2 to 3 atoms): 3 to 5 s each on 8 vCPUs (AMD EPYC, Intel Xeon).", "G₀W₀ of the host in our DFT code (6 atoms): 12 s on 16 vCPUs (AMD EPYC).", "G₀W₀ of a doped supercell in our DFT code (54 atoms): 61 s on 16 vCPUs (AMD EPYC)."]}